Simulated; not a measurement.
{"formula": "Pd3ScO6", "space_group": "Cmmm", "property": "a calculation that gave no result", "of": {"calculation": "magnetocrystalline anisotropy", "settings": {"functional": "r2SCAN", "self-consistent": false}}, "method": {"name": "magnetocrystalline anisotropy, for the crystal as relaxed in r²SCAN", "program": "dft"}, "notes": ["The remaining notes are on the crystal's structure and ground state.", "Without a U, r²SCAN can turn an insulating oxide or halide with moments into a metal.", "r²SCAN can give a metal moments that are too large, or that the real one lacks, and can choose the wrong order."], "caution": "The crystal's structure or ground state is in some doubt; see the notes after the results.", "structure": {"cell": {"a": 6.932, "b": 9.877, "c": 3.325}, "sites": [["Pd", "2a", 0, 0, 0], ["Pd", "4f", 0.25, 0.25, 0.5], ["Sc", "2b", 0.5, 0, 0], ["O", "4j", 0, 0.3561, 0.5], ["O", "8p", 0.2166, 0.1269, 0]], "relaxed_in": "r²SCAN", "starting_structure": "a calculated one from the Alexandria database"}, "ground_state": {"method": "r²SCAN", "program": "dft", "energy_above_hull_meV_per_atom": 41, "magnetic_order": "antiferromagnetic", "kind_of_order_is_decided_in_this_method": false}, "notes_on_the_results": {"notes": ["The anisotropy is not settled, since the spins' response to spin–orbit coupling could not be solved.", "The remaining notes are on the crystal's structure and ground state.", "The magnetic order is undecided, since the lowest states are too close to rank with confidence."]}, "run_times": {"this_calculation": ["r²SCAN single point with force-theorem magnetic anisotropy, stopped by an error (10 atoms, 324 k-points, spin-polarised): 34 s on 16 vCPUs (AMD EPYC)."]}}